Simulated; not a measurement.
{"formula": "Rb2MnZrS4", "space_group": "Fddd", "property": "relaxed structure and formation energy", "method": {"name": "r²SCAN+rVV10", "program": "dft"}, "notes": ["A learned potential took the relaxation's first steps, and DFT finished it. No distortion of lower symmetry was looked for, except any that an order of spins or orbitals brings, so the crystal may be unstable against one.", "The hull is built from a list of measured and predicted phases of these elements, in the same method. Most of those were relaxed by a learned potential and then loosely by DFT, which in a few left the potential's cell as it was.", "In our tests the cohesive energies of 22 transition metals missed by 0.4 eV per atom on average, and a compound carries its elements' errors in proportion.", "Our list of phases has no other structure of this formula, so none was compared.", "Its gap is called direct or indirect in the zone of the magnetic cell, which is twice as large as the crystal's primitive cell and folds its bands.", "Without a U, the gap in r²SCAN+rVV10 of a compound with moments on an open d shell can be several times too narrow.", "r²SCAN+rVV10 can choose the wrong magnetic order, or give one to a crystal that really has none."], "structure": {"origin_choice": 2, "cell": {"a": 6.042, "b": 13.548, "c": 23.691}, "sites": [["Rb", "16g", 0.125, 0.125, 0.4462], ["Mn", "8a", 0.125, 0.125, 0.125], ["Zr", "8b", 0.125, 0.125, 0.625], ["S", "32h", 0.1265, 0.2747, 0.3206]], "relaxed_in": "r²SCAN+rVV10", "before_relaxation": {"source": "a calculated one from the Alexandria database", "space_group": "Fddd", "origin_choice": 2, "cell": {"a": 6.063, "b": 14.034, "c": 24.415}, "sites": [["Rb", "16g", 0.125, 0.125, 0.4464], ["Mn", "8a", 0.125, 0.125, 0.125], ["Zr", "8b", 0.125, 0.125, 0.625], ["S", "32h", 0.1236, 0.2779, 0.3221]]}}, "values": {"formation_energy_eV_per_atom": -1.48, "energy_above_hull_meV_per_atom": 112, "cohesive_energy_eV_per_atom": 4.41, "band_gap_eV": 1.76, "gap_is_direct": false, "least_direct_gap_eV": 2.14, "density_g_per_cm3": 3.05, "volume_Å3_per_atom": 30.3, "magnetic_order": "antiferromagnetic", "kind_of_order_is_decided_in_this_method": true, "net_moment_μB_per_formula_unit": 0.0, "dimensions_of_bonding": 3, "is_polar": false, "nearest_neighbours_Å": {"Zr–S": 2.4, "Mn–S": 2.41, "Rb–S": 3.58}, "neighbours": {"Rb": "8 S at 3.58 to 3.67 Å", "Mn": "4 S at 2.41 Å and 2 Zr at 3.02 Å [MnS₄ tetrahedron, angles 102 to 115°]", "Zr": "4 S at 2.40 Å and 2 Mn at 3.02 Å [ZrS₄ tetrahedron, angles 103 to 115°]", "S": "1 Zr at 2.40 Å, 1 Mn at 2.41 Å (Zr–S–Mn 78°) and 4 Rb at 3.58 to 3.67 Å"}, "lowest_mixture_of_other_formulas": [{"formula": "Rb2ZrS3", "space_group": "C2/c", "share_of_atoms": 0.375, "formation_energy_eV_per_atom": -1.735, "structure_is_from": "Alexandria"}, {"formula": "Rb2MnZr2S6", "space_group": "C2/m", "share_of_atoms": 0.344, "formation_energy_eV_per_atom": -1.663, "structure_is_from": "Alexandria"}, {"formula": "Rb2Mn3S4", "space_group": "Ibam", "share_of_atoms": 0.281, "formation_energy_eV_per_atom": -1.315, "structure_is_from": "the Materials Project"}], "energy_above_that_mixture_meV_per_atom": 112}, "notes_on_the_results": {"notes": ["Through its 4 S, Mn shares edges with 2 Zr. Through its 4 S, Zr shares edges with 2 Mn. That count leaves out Rb.", "The formation energy is relative to bcc Rb, antiferromagnetic δ-Mn (lower in r²SCAN+rVV10 than its usual form), ω-Zr (lower in r²SCAN+rVV10 than its usual form) and orthorhombic S₈."], "on_the_method": {"known_error": "On compounds with a large volume per atom in our tests, it missed measured formation enthalpies by 0.06 eV per atom and volumes by 1.7% on average. Its competing phases and elements may have used any of our builds. Put on one zero, their energies agreed within 0.13 meV per atom in nine of ten, but about one magnetic run in fifty ended in another state."}}, "run_times": {"relaxation_and_ground_state": ["The learned potential PET-OMat, first guess at the structure, which DFT may not use (16 atoms): 8 s on 4 vCPUs (AMD EPYC).", "r²SCAN+rVV10 single point, 5 runs (16 atoms, spin-polarised): from 7 s (15 k-points, light settings) to 11 s (20 k-points) on 4 vCPUs (AMD EPYC), summing to 44 s.", "r²SCAN+rVV10 single point, 6 runs (spin-polarised): from 10 s to 24 s (both of those: 32 atoms, 12 k-points, light settings) on 16 vCPUs, summing to 1.7 min.", "r²SCAN+rVV10 relaxation (16 atoms, 20 k-points, spin-polarised, 6 steps): 16 s on 16 vCPUs (Intel Xeon).", "r²SCAN+rVV10 single point with band energies, 2 runs (32 atoms, 48 k-points, spin-polarised): 65 s (bands at 85 k-points) and 91 s (bands at 41 k-points) on 16 vCPUs.", "Together these used 77 vCPU-minutes."]}}